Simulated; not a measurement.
{"formula": "Rb3YSc2Te6", "space_group": "C2/m", "property": "electric field gradients and quadrupole couplings", "method": {"name": "r²SCAN+rVV10", "program": "dft", "known_error": "In our tests on 74 crystals, 83 quadrupole couplings of various elements lay typically 10% from the measured ones, and within 25% four times in five, though small ones can be far off."}, "notes": ["The gradients are for atoms at rest. Vzz is the tensor's principal value of largest size. A coupling is the size of eQVzz/h, for the isotope's tabulated quadrupole moment Q (Stone, IAEA, INDC(NDS)-0833, 2021). A site's number counts its element's sites in the structure's order.", "Spin–orbit coupling is left out, which can move the gradients at and beside Te. In our tests it moved some heavy elements' by next to nothing, and Bi's in Bi₂Se₃ by over half.", "The remaining notes are on the crystal's structure and ground state.", "The gap in r²SCAN+rVV10 is typically 20 to 30% too narrow, by our tests.", "With spin–orbit coupling a gap in r²SCAN+rVV10 is usually too narrow, so it needn't be nearer the real one than the gap without."], "structure": {"cell": {"a": 7.563, "b": 13.097, "c": 8.775, "beta": 106.71}, "sites": [["Rb", "2a", 0, 0, 0], ["Rb", "4g", 0, 0.3374, 0], ["Y", "2d", 0, 0.5, 0.5], ["Sc", "4h", 0, 0.1672, 0.5], ["Te", "4i", 0.2196, 0, 0.6937], ["Te", "8j", 0.2376, 0.3276, 0.6955]], "relaxed_in": "r²SCAN+rVV10", "starting_structure": "a calculated one from the Alexandria database"}, "values": {"sites": {"Rb1": {"Vzz_1e21_V_per_m2": -4.34, "asymmetry": 0.0, "isotope": "87Rb", "quadrupole_coupling_size_MHz": 14.0, "highest_NQR_line_MHz": 7.0}, "Rb2": {"Vzz_1e21_V_per_m2": -4.23, "asymmetry": 0.03, "isotope": "87Rb", "quadrupole_coupling_size_MHz": 13.7, "highest_NQR_line_MHz": 6.84}, "Y": {"Vzz_1e21_V_per_m2": 0.51, "asymmetry": 0.43}, "Sc": {"Vzz_1e21_V_per_m2": -0.122, "asymmetry": 0.6, "Vzz_axis": "at 52° to its shortest bond (to Te)", "isotope": "45Sc", "quadrupole_coupling_size_MHz": 0.648, "highest_NQR_line_MHz": 0.134}, "Te1": {"Vzz_1e21_V_per_m2": -3.95, "asymmetry": 0.51}, "Te2": {"Vzz_1e21_V_per_m2": -3.83, "asymmetry": 0.44}}}, "ground_state": {"method": "r²SCAN+rVV10", "program": "dft", "energy_above_hull_meV_per_atom": 5, "magnetic_order": "none"}, "run_times": {"this_property": ["r²SCAN+rVV10 single point with electric field gradients (12 atoms, 100 k-points): 10 s on 16 vCPUs (AMD EPYC)."]}}